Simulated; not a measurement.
{"material": "P6₃/mmc WB₂(0001) on P2₁/c MoO₂(010)", "family": "joints between two conductors", "design": {"substrate": "MoO2", "film": "WB2", "fit": 1}, "method": "One abrupt interface between two stoichiometric slabs in vacuum, at 0 K, with the film strained to the substrate. Each crystal was relaxed beforehand in r²SCAN+rVV10 in VASP. The learned potential PET-MAD ranked its faces and endings, and with D3 chose the arrangement, and but for a ferromagnet set the film's thinning and inner displacements and each slab's far face, which DFT holds as they are. r²SCAN+rVV10 in our DFT code (PAW, 480 eV, dipole correction) relaxed up to 6 Å on each side of the interface, and the same atoms of each slab alone, for up to three pairs of endings. The values are those of the pair with the highest work of separation less what its two cuts cost in the potential.", "check_against_measurements": {"summary": "The works were compared with published values for 30 pairs. The 6 pairs of solid elements, whose values rest on estimated surface energies, were 0.27 J/m² off (root mean square), but the 24 of a metal on a carbide, nitride or boride, mostly measured as liquid drops and then raised by 28% (the median by which the solid metals' calculated surface energies exceed their liquids' measured surface tensions), were 1.3 J/m² too high on average, and their differences hardly beat predicting none (1.15 against 1.26 J/m²). The work functions of 41 faces, nearly all of elements, were 0.31 eV off, and 0.11 eV too low on average. Works between other compounds, and the distance, are unchecked. About a fifth of the library was added after this comparison: most of its magnets, ordered alloys and semimetals, every crystal of over 24 atoms, and those with Pr, Nd or a noble gas.", "properties": {"work of separation": {"bar": "missed, with an error in a change of 1.18 J/m², against a bar of 0.45 and 1.44 for predicting no change", "least_change_taken_as_resolved": "1.45 J/m²"}, "contact potential": {"bar": "missed, with an error in a change of 0.41 eV, against a bar of 0.30 and 0.82 for predicting no change", "least_change_taken_as_resolved": "0.45 eV"}}}, "warnings": ["Nothing tests whether the two crystals would react, or whether this interface could be grown. Other faces, endings or oxygen contents can give very different values."], "caution": "Some of these results are doubtful; see the notes after them.", "substrate": {"formula": "MoO2", "space_group": "P2_1/c", "lattice_lengths_A": [5.534, 4.865, 5.636], "face": "(010)", "cells_in_the_ending": 1, "outer_planes_before_relaxing": "O₂, Mo₂ at 1.1 Å, O₂ at 2.1 Å, O₂ at 2.5 Å", "bare_work_function_eV": 6.12}, "film": {"formula": "WB2", "space_group": "P6_3/mmc", "lattice_lengths_A": [3.006, 3.006, 13.93], "face": "(0001)", "cells_in_the_ending": 1, "outer_planes_before_relaxing": "W, B at 1.6 Å, B at 2.2 Å", "bare_work_function_eV": 4.89}, "fit": "13 cells of WB₂(0001) on 4 of MoO₂(010), with [2-750] along [100], in 107.8 Å² and 276 atoms; the film is strained by +4.1% and +1.8% in the plane and −1.4% along its normal", "values": {"work_of_separation_J_per_m2": 3.43, "shortest_distance_across_A": 1.96, "contact_potential_eV": -1.23}, "standard_errors": {}, "definitions": {"work_of_separation_J_per_m2": "The energy to part the interface into two relaxed slabs, with the film still strained.", "shortest_distance_across_A": "The shortest distance between an atom of the substrate and one of the film.", "contact_potential_eV": "The film's work function less the substrate's, on the bare faces that join."}, "search": ["the learned potential PET-MAD, with D3's dispersion, relaxed 32 placings of 2 pairs of endings, and has a work of separation of 3.42 J/m² for this one", "MoO₂ ends, before relaxing and in one cell of its face, in O₂, Mo₂ at 1.1 Å, O₂ at 2.1 Å, O₂ at 2.5 Å", "WB₂ ends, before relaxing and in one cell of its face, in W, B at 1.6 Å, B at 2.2 Å"], "other_endings": [], "bonding": "shortest distance across 1.96 Å (W–O, the film's atom first); contacts within 1.17 times their covalent radii and 0.7 Å of both atoms' shortest: W–O 13.9 per nm² at 1.96–2.19 Å, W–Mo 8.3 per nm² at 2.59–3.06 Å", "structure": {"cell_A": [[11.068, 0.0, 0.0], [-5.397, 9.742, 0.0], [0.0, 0.0, 40.32]], "symbols": "O O Mo Mo O O O O Mo Mo O O O O Mo Mo O O O O Mo Mo O O O O Mo Mo O O O O Mo Mo O O O O Mo Mo O O O O Mo Mo O O O O Mo Mo O O O O Mo Mo O O O O Mo Mo O O O O Mo Mo O O O O Mo Mo O O O O Mo Mo O O O O Mo Mo O O O O Mo Mo O O O O Mo Mo O O O O Mo Mo O O O O Mo Mo O O O O Mo Mo O O B B W B B W B B W B B W B B W B B W B B W B B W B B W B B W B B W B B W B B W B B W B B W B B W B B W B B W B B W B B W B B W B B W B B W B B W B B W B B W B B W B B W B B W B B W B B W B B W B B W B B W B B W B B W B B W B B W B B W B B W B B W B B W B B W B B W B B W B B W B B W B B W B B W B B W B B W B B W", "substrate_atoms": 120, "positions_from_the_learned_potential_A": [[0.16, 0.01, 7.38], [-0.85, 2.7, 7.67], [4.91, 1.09, 8.73], [-1.97, 3.77, 8.82], [3.24, 1.94, 9.59], [1.83, 4.24, 9.66], [0.45, 1.83, 10.05], [-0.8, 4.43, 10.12], [2.06, 1.38, 11.14], [0.75, 3.48, 11.2], [3.64, 0.44, 12.08], [2.39, 3.04, 12.2], [0.96, 0.59, 12.5], [-0.49, 2.87, 12.59], [4.86, 1.04, 13.54], [-2.03, 3.83, 13.62], [3.3, 1.99, 14.5], [1.85, 4.26, 14.59], [0.44, 1.84, 14.94], [-0.82, 4.42, 15.05], [2.12, 1.41, 15.93], [0.78, 3.5, 16.01], [3.64, 0.52, 16.89], [2.39, 3.03, 17.05], [0.98, 0.69, 17.4], [-0.43, 2.98, 17.51], [4.96, 0.95, 18.48], [-2.02, 3.91, 18.48], [3.34, 1.92, 19.39], [1.62, 4.11, 19.39], [-2.54, 4.88, 7.38], [-3.55, 7.57, 7.67], [2.21, 5.97, 8.73], [-4.67, 8.64, 8.82], [0.54, 6.81, 9.59], [-0.87, 9.11, 9.66], [-2.25, 6.7, 10.05], [-3.5, 9.3, 10.12], [-0.64, 6.25, 11.14], [-1.94, 8.35, 11.2], [0.94, 5.31, 12.08], [-0.31, 7.91, 12.2], [-1.74, 5.46, 12.5], [-3.19, 7.75, 12.59], [2.17, 5.91, 13.54], [-4.73, 8.7, 13.62], [0.59, 6.83, 14.49], [-0.88, 9.13, 14.58], [-2.28, 6.71, 14.96], [-3.51, 9.3, 15.05], [-0.62, 6.28, 15.95], [-1.94, 8.37, 16.05], [0.96, 5.3, 16.88], [-0.19, 7.97, 16.84], [-1.71, 5.58, 17.49], [-3.19, 7.82, 17.55], [2.14, 5.9, 18.42], [-4.81, 8.85, 18.5], [0.3, 6.63, 19.01], [-1.16, 8.88, 18.89], [5.7, 0.01, 7.38], [4.68, 2.7, 7.67], [10.44, 1.09, 8.73], [3.57, 3.77, 8.82], [8.77, 1.94, 9.59], [7.36, 4.24, 9.66], [5.99, 1.83, 10.05], [4.73, 4.43, 10.12], [7.59, 1.38, 11.14], [6.29, 3.48, 11.2], [9.17, 0.44, 12.08], [7.92, 3.04, 12.2], [6.49, 0.59, 12.5], [5.04, 2.87, 12.59], [10.4, 1.04, 13.54], [3.5, 3.83, 13.62], [8.83, 1.97, 14.52], [7.39, 4.27, 14.63], [5.96, 1.83, 14.97], [4.73, 4.39, 15.06], [7.6, 1.38, 15.96], [6.3, 3.48, 16.09], [9.15, 0.43, 16.89], [8.0, 3.02, 17.03], [6.59, 0.58, 17.48], [5.12, 2.87, 17.56], [10.31, 1.16, 18.27], [3.52, 3.78, 18.48], [8.5, 1.49, 19.56], [7.11, 4.0, 19.24], [3.0, 4.88, 7.38], [1.98, 7.57, 7.67], [7.74, 5.97, 8.73], [0.87, 8.64, 8.82], [6.07, 6.81, 9.59], [4.66, 9.11, 9.66], [3.29, 6.7, 10.05], [2.04, 9.3, 10.12], [4.9, 6.25, 11.14], [3.59, 8.35, 11.2], [6.47, 5.31, 12.08], [5.22, 7.91, 12.2], [3.79, 5.46, 12.5], [2.34, 7.75, 12.59], [7.7, 5.91, 13.54], [0.81, 8.7, 13.62], [6.14, 6.85, 14.53], [4.69, 9.13, 14.62], [3.28, 6.68, 14.96], [2.02, 9.27, 15.05], [4.94, 6.25, 15.98], [3.6, 8.32, 16.04], [6.47, 5.31, 17.0], [5.23, 7.87, 17.06], [3.82, 5.45, 17.42], [2.4, 7.73, 17.53], [7.68, 6.04, 18.52], [0.79, 8.55, 18.51], [6.06, 6.97, 19.52], [4.42, 9.03, 19.34], [6.87, 1.83, 32.92], [5.57, 0.58, 32.94], [5.17, 2.33, 31.4], [5.56, 0.58, 29.83], [5.16, 2.32, 29.18], [5.56, 0.58, 27.62], [6.85, 1.83, 26.07], [5.15, 2.33, 26.07], [5.55, 0.6, 24.55], [5.12, 2.34, 22.94], [5.53, 0.62, 22.31], [4.97, 2.47, 20.76], [4.77, 4.07, 32.92], [3.47, 2.82, 32.94], [3.07, 4.58, 31.4], [3.46, 2.83, 29.83], [3.06, 4.57, 29.18], [3.46, 2.83, 27.62], [4.75, 4.08, 26.07], [3.06, 4.58, 26.07], [3.44, 2.84, 24.5], [3.06, 4.59, 22.97], [3.39, 2.84, 22.28], [3.05, 4.88, 20.79], [3.88, 1.08, 32.92], [-2.82, 9.57, 32.94], [2.18, 1.58, 31.4], [-2.83, 9.57, 29.83], [2.17, 1.57, 29.18], [-2.83, 9.57, 27.62], [3.86, 1.08, 26.07], [2.16, 1.58, 26.07], [-2.83, 9.56, 24.57], [2.15, 1.56, 22.91], [-2.76, 9.54, 22.37], [2.05, 1.21, 20.77], [2.67, 6.32, 32.92], [1.37, 5.07, 32.94], [0.97, 6.82, 31.4], [1.36, 5.08, 29.83], [0.97, 6.82, 29.18], [1.36, 5.08, 27.62], [2.65, 6.32, 26.07], [0.96, 6.82, 26.07], [1.36, 5.08, 24.52], [0.96, 6.84, 23.0], [1.33, 5.1, 22.29], [1.08, 6.99, 20.8], [1.78, 3.32, 32.92], [0.48, 2.08, 32.94], [0.08, 3.83, 31.4], [0.47, 2.08, 29.83], [0.07, 3.82, 29.18], [0.47, 2.08, 27.62], [1.76, 3.33, 26.07], [0.07, 3.83, 26.07], [0.47, 2.07, 24.52], [0.07, 3.8, 22.89], [0.44, 2.03, 22.25], [0.05, 3.76, 20.71], [0.89, 0.33, 32.92], [5.26, 8.82, 32.94], [10.25, 0.83, 31.4], [5.25, 8.82, 29.83], [10.25, 0.82, 29.18], [5.25, 8.82, 27.62], [0.87, 0.33, 26.07], [10.24, 0.83, 26.07], [5.26, 8.81, 24.51], [10.26, 0.82, 22.99], [5.28, 8.79, 22.28], [10.13, 0.75, 20.81], [0.58, 8.57, 32.92], [-0.72, 7.32, 32.94], [-1.12, 9.07, 31.4], [-0.73, 7.32, 29.83], [-1.13, 9.07, 29.18], [-0.74, 7.32, 27.62], [0.56, 8.57, 26.07], [-1.14, 9.07, 26.07], [-0.73, 7.32, 24.55], [-1.11, 9.06, 23.04], [-0.71, 7.35, 22.33], [-1.06, 9.04, 20.83], [-0.32, 5.57, 32.92], [-1.62, 4.32, 32.94], [-2.02, 6.07, 31.4], [-1.63, 4.33, 29.83], [-2.02, 6.07, 29.18], [-1.63, 4.33, 27.62], [-0.34, 5.58, 26.07], [-2.03, 6.07, 26.07], [-1.62, 4.32, 24.55], [-2.0, 6.04, 22.95], [-1.62, 4.27, 22.31], [-1.83, 5.96, 20.78], [-1.21, 2.58, 32.92], [8.56, 1.33, 32.94], [8.16, 3.08, 31.4], [8.55, 1.33, 29.83], [8.15, 3.07, 29.18], [8.55, 1.33, 27.62], [-1.23, 2.58, 26.07], [8.14, 3.08, 26.07], [8.55, 1.33, 24.56], [8.14, 3.07, 23.02], [8.54, 1.35, 22.36], [8.13, 3.1, 20.87], [3.57, 9.32, 32.92], [2.27, 8.07, 32.94], [7.26, 0.08, 31.4], [2.26, 8.07, 29.83], [7.26, 0.08, 29.18], [2.26, 8.07, 27.62], [3.55, 9.32, 26.07], [7.25, 0.08, 26.07], [2.26, 8.09, 24.55], [7.23, 0.13, 22.97], [2.26, 8.19, 22.33], [7.17, 0.26, 20.79], [-2.41, 7.82, 32.92], [7.35, 6.57, 32.94], [-4.11, 8.32, 31.4], [7.34, 6.57, 29.83], [-4.12, 8.32, 29.18], [7.34, 6.57, 27.62], [-2.43, 7.82, 26.07], [-4.13, 8.32, 26.07], [7.35, 6.55, 24.52], [-4.11, 8.27, 22.96], [7.41, 6.48, 22.28], [-3.83, 8.28, 20.8], [7.76, 4.82, 32.92], [6.46, 3.57, 32.94], [6.06, 5.33, 31.4], [6.45, 3.58, 29.83], [6.05, 5.32, 29.18], [6.45, 3.58, 27.62], [7.74, 4.83, 26.07], [6.05, 5.33, 26.07], [6.43, 3.57, 24.54], [6.07, 5.32, 22.92], [6.4, 3.55, 22.32], [6.13, 5.17, 20.75], [5.66, 7.07, 32.92], [4.36, 5.82, 32.94], [3.96, 7.57, 31.4], [4.35, 5.82, 29.83], [3.96, 7.57, 29.18], [4.35, 5.82, 27.62], [5.64, 7.07, 26.07], [3.95, 7.57, 26.07], [4.36, 5.84, 24.53], [3.98, 7.61, 22.92], [4.39, 5.89, 22.3], [3.74, 7.59, 20.75]], "relaxed_positions_A": [[0.16, 0.01, 7.38], [-0.85, 2.7, 7.67], [4.91, 1.09, 8.73], [-1.97, 3.77, 8.82], [3.24, 1.94, 9.59], [1.83, 4.24, 9.66], [0.45, 1.83, 10.05], [-0.8, 4.43, 10.12], [2.06, 1.38, 11.14], [0.75, 3.48, 11.2], [3.64, 0.44, 12.08], [2.39, 3.04, 12.2], [0.96, 0.59, 12.5], [-0.49, 2.87, 12.59], [4.86, 1.04, 13.54], [-2.03, 3.83, 13.62], [3.29, 1.98, 14.48], [1.83, 4.25, 14.57], [0.43, 1.84, 14.94], [-0.82, 4.43, 15.04], [2.1, 1.41, 15.95], [0.77, 3.5, 16.02], [3.65, 0.55, 16.88], [2.46, 3.08, 16.96], [0.97, 0.75, 17.45], [-0.44, 2.98, 17.48], [4.95, 0.93, 18.42], [-2.05, 3.96, 18.46], [3.28, 1.88, 19.31], [1.58, 4.07, 19.3], [-2.54, 4.88, 7.38], [-3.55, 7.57, 7.67], [2.21, 5.97, 8.73], [-4.67, 8.64, 8.82], [0.54, 6.81, 9.59], [-0.87, 9.11, 9.66], [-2.25, 6.7, 10.05], [-3.5, 9.3, 10.12], [-0.64, 6.25, 11.14], [-1.94, 8.35, 11.2], [0.94, 5.31, 12.08], [-0.31, 7.91, 12.2], [-1.74, 5.46, 12.5], [-3.19, 7.75, 12.59], [2.17, 5.91, 13.54], [-4.73, 8.7, 13.62], [0.6, 6.84, 14.47], [-0.89, 9.13, 14.57], [-2.28, 6.71, 14.97], [-3.52, 9.31, 15.05], [-0.61, 6.28, 15.97], [-1.94, 8.37, 16.06], [0.97, 5.34, 16.84], [-0.14, 8.01, 16.78], [-1.67, 5.64, 17.49], [-3.18, 7.86, 17.51], [2.18, 5.88, 18.43], [-4.86, 8.86, 18.48], [0.36, 6.62, 18.97], [-1.12, 8.83, 18.88], [5.7, 0.01, 7.38], [4.68, 2.7, 7.67], [10.44, 1.09, 8.73], [3.57, 3.77, 8.82], [8.77, 1.94, 9.59], [7.36, 4.24, 9.66], [5.99, 1.83, 10.05], [4.73, 4.43, 10.12], [7.59, 1.38, 11.14], [6.29, 3.48, 11.2], [9.17, 0.44, 12.08], [7.92, 3.04, 12.2], [6.49, 0.59, 12.5], [5.04, 2.87, 12.59], [10.4, 1.04, 13.54], [3.5, 3.83, 13.62], [8.83, 1.97, 14.51], [7.39, 4.26, 14.62], [5.96, 1.82, 14.98], [4.73, 4.39, 15.07], [7.61, 1.38, 15.97], [6.31, 3.47, 16.1], [9.15, 0.43, 16.89], [8.04, 3.02, 17.02], [6.62, 0.59, 17.5], [5.14, 2.86, 17.54], [10.27, 1.18, 18.25], [3.52, 3.75, 18.47], [8.43, 1.45, 19.59], [7.11, 4.07, 19.21], [3.0, 4.88, 7.38], [1.98, 7.57, 7.67], [7.74, 5.97, 8.73], [0.87, 8.64, 8.82], [6.07, 6.81, 9.59], [4.66, 9.11, 9.66], [3.29, 6.7, 10.05], [2.04, 9.3, 10.12], [4.9, 6.25, 11.14], [3.59, 8.35, 11.2], [6.47, 5.31, 12.08], [5.22, 7.91, 12.2], [3.79, 5.46, 12.5], [2.34, 7.75, 12.59], [7.7, 5.91, 13.54], [0.81, 8.7, 13.62], [6.14, 6.85, 14.52], [4.68, 9.12, 14.61], [3.29, 6.67, 14.96], [2.02, 9.27, 15.05], [4.94, 6.23, 15.99], [3.6, 8.3, 16.04], [6.51, 5.34, 16.96], [5.28, 7.89, 17.02], [3.87, 5.46, 17.46], [2.43, 7.71, 17.5], [7.69, 6.11, 18.48], [0.85, 8.55, 18.51], [5.99, 6.93, 19.5], [4.37, 9.02, 19.32], [6.78, 1.8, 32.94], [5.48, 0.55, 32.96], [5.08, 2.3, 31.42], [5.47, 0.55, 29.84], [5.08, 2.3, 29.19], [5.47, 0.55, 27.63], [6.76, 1.8, 26.09], [5.07, 2.3, 26.09], [5.47, 0.57, 24.55], [5.04, 2.31, 22.94], [5.43, 0.58, 22.31], [4.85, 2.26, 20.75], [4.68, 4.05, 32.94], [3.38, 2.8, 32.96], [2.98, 4.55, 31.42], [3.38, 2.8, 29.84], [2.98, 4.55, 29.19], [3.37, 2.8, 27.63], [4.67, 4.05, 26.09], [2.97, 4.55, 26.09], [3.36, 2.8, 24.5], [3.0, 4.58, 22.96], [3.29, 2.79, 22.27], [2.92, 4.76, 20.78], [3.79, 1.05, 32.94], [-2.91, 9.54, 32.96], [2.09, 1.55, 31.42], [-2.92, 9.54, 29.84], [2.09, 1.55, 29.19], [-2.92, 9.54, 27.63], [3.77, 1.05, 26.09], [2.08, 1.55, 26.09], [-2.92, 9.53, 24.57], [2.06, 1.53, 22.93], [-2.85, 9.51, 22.38], [2.05, 1.22, 20.79], [2.59, 6.3, 32.94], [1.29, 5.05, 32.96], [0.89, 6.8, 31.42], [1.28, 5.05, 29.84], [0.88, 6.79, 29.19], [1.28, 5.05, 27.63], [2.57, 6.3, 26.09], [0.87, 6.8, 26.09], [1.28, 5.06, 24.52], [0.87, 6.83, 23.0], [1.25, 5.07, 22.28], [1.0, 6.91, 20.81], [1.69, 3.3, 32.94], [0.39, 2.05, 32.96], [-0.01, 3.8, 31.42], [0.39, 2.05, 29.84], [-0.01, 3.8, 29.19], [0.38, 2.05, 27.63], [1.68, 3.3, 26.09], [-0.02, 3.8, 26.09], [0.38, 2.04, 24.53], [-0.0, 3.76, 22.9], [0.37, 1.99, 22.24], [-0.0, 3.76, 20.7], [0.8, 0.3, 32.94], [5.17, 8.79, 32.96], [10.17, 0.8, 31.42], [5.16, 8.8, 29.84], [10.16, 0.8, 29.19], [5.16, 8.8, 27.63], [0.78, 0.3, 26.09], [10.15, 0.8, 26.09], [5.18, 8.79, 24.5], [10.18, 0.8, 22.98], [5.19, 8.76, 22.26], [10.03, 0.74, 20.79], [0.49, 8.54, 32.94], [-0.81, 7.29, 32.96], [-1.21, 9.05, 31.42], [-0.82, 7.3, 29.84], [-1.21, 9.04, 29.19], [-0.82, 7.3, 27.63], [0.47, 8.55, 26.09], [-1.22, 9.05, 26.09], [-0.8, 7.29, 24.56], [-1.19, 9.03, 23.01], [-0.8, 7.3, 22.32], [-1.18, 9.02, 20.83], [-0.4, 5.55, 32.94], [-1.7, 4.3, 32.96], [-2.1, 6.05, 31.42], [-1.71, 4.3, 29.84], [-2.11, 6.04, 29.19], [-1.71, 4.3, 27.63], [-0.42, 5.55, 26.09], [-2.12, 6.05, 26.09], [-1.71, 4.28, 24.54], [-2.06, 6.02, 22.96], [-1.69, 4.23, 22.32], [-1.95, 5.91, 20.82], [-1.3, 2.55, 32.94], [8.47, 1.3, 32.96], [8.07, 3.05, 31.42], [8.46, 1.3, 29.84], [8.07, 3.05, 29.19], [8.46, 1.3, 27.63], [-1.31, 2.55, 26.09], [8.06, 3.05, 26.09], [8.45, 1.31, 24.55], [8.07, 3.05, 23.01], [8.45, 1.33, 22.36], [8.04, 3.09, 20.83], [3.48, 9.29, 32.94], [2.18, 8.04, 32.96], [7.18, 0.05, 31.42], [2.17, 8.05, 29.84], [7.17, 0.05, 29.19], [2.17, 8.05, 27.63], [3.46, 9.3, 26.09], [7.16, 0.05, 26.09], [2.16, 8.06, 24.55], [7.15, 0.1, 22.96], [2.16, 8.16, 22.32], [7.12, 0.22, 20.79], [-2.5, 7.79, 32.94], [7.27, 6.54, 32.96], [-4.2, 8.3, 31.42], [7.26, 6.55, 29.84], [-4.2, 8.29, 29.19], [7.26, 6.55, 27.63], [-2.52, 7.8, 26.09], [-4.21, 8.3, 26.09], [7.27, 6.54, 24.54], [-4.18, 8.26, 22.95], [7.33, 6.44, 22.3], [-3.89, 8.24, 20.79], [7.67, 4.8, 32.94], [6.37, 3.55, 32.96], [5.97, 5.3, 31.42], [6.37, 3.55, 29.84], [5.97, 5.29, 29.19], [6.36, 3.55, 27.63], [7.66, 4.8, 26.09], [5.96, 5.3, 26.09], [6.35, 3.53, 24.53], [5.98, 5.29, 22.91], [6.29, 3.54, 22.28], [6.19, 5.22, 20.75], [5.58, 7.04, 32.94], [4.28, 5.8, 32.96], [3.88, 7.55, 31.42], [4.27, 5.8, 29.84], [3.87, 7.54, 29.19], [4.27, 5.8, 27.63], [5.56, 7.05, 26.09], [3.86, 7.55, 26.09], [4.27, 5.81, 24.52], [3.89, 7.58, 22.89], [4.28, 5.87, 22.25], [3.61, 7.62, 20.72]], "largest_force_eV_per_A": 0.078}, "notes_on_the_results": {"known_limit": "The crystals have begun to react or mix, which the values include, where atoms have lost at least half of their shortest bonds to their own crystal and are bonded to the other: 1 O of MoO₂ (from Mo to W)."}, "run_times": ["structure search with the learned potential PET-MAD and D3 (276 atoms): 695 s on 16 vCPUs (AMD EPYC).", "r²SCAN+rVV10 relaxation of a slab in our DFT code, 3 runs (120 to 276 atoms): 127 to 1,554 s each on 16 vCPUs (AMD EPYC, Intel Xeon).", "r²SCAN+rVV10 single point of a slab in our DFT code (276 atoms): 437 s on 60 vCPUs (AMD EPYC).", "r²SCAN+rVV10 single point of a slab in our DFT code, 2 runs (120 to 156 atoms): 83 to 129 s each on 16 vCPUs (AMD EPYC, Intel Xeon)."]}